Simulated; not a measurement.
{"formula": "YAgMgF6", "space_group": "P4_2nm", "property": "point defect", "of": {"defect": "interstitial H"}, "method": {"name": "HSE06 supercell at one k-point, with the atoms held where r²SCAN left them after a search in PBEsol, and corrected for its size", "program": "VASP 6.6.1, with our DFT code for the band gap and the permittivities, and pydefect 0.10.1 for the correction", "known_error": "Hydrogen's levels were 0.09 eV from measured ones on average in eight semiconductors, though in wide gaps it came out deep where a shallow state is also seen."}, "notes": ["Charges from +1 to −1 were calculated, in a supercell of 72 atoms whose images lie 10.2 Å apart. There, at one mean-value k-point, away from Γ, VASP relaxed twelve defect structures with PBEsol, and then, with r²SCAN, the best at each charge that the defect held. A relaxation stops, often at its first step in the second functional, once it is predicted to gain under 4 meV more in the first or 8 meV in the second, and that gain is counted. One that runs out of steps may have up to 50 meV left. The size correction (after Kumagai and Oba) uses a static permittivity of 6.0 to 7.1 by axis.", "Only its likeliest places were calculated, so a lower one may have been missed. Only the nearest neighbours are listed, so longer bonds may be left out.", "The remaining notes are on the crystal's structure and ground state.", "r²SCAN puts Cu's and Ag's filled d levels too high, so such a compound's gap is typically 1 to 2 eV too narrow, and can close."], "caution": "Some of these results are doubtful; see the notes after them.", "structure": {"cell": {"a": 5.111, "c": 10.054}, "sites": [["Ag", "2a", 0, 0, 0], ["Y", "2a", 0, 0, 0.3283], ["Mg", "2a", 0, 0, 0.6669], ["F", "4c", 0.1736, 0.1736, 0.5092], ["F", "4c", 0.2011, 0.2011, 0.8031], ["F", "4c", 0.2267, 0.2267, 0.1856]], "relaxed_in": "r²SCAN", "starting_structure": "a calculated one from the Alexandria database"}, "values": {"host_band_gap_eV": 4.93, "stable_charges": [1, -1], "transition_levels": [{"charges": "+1/-1", "above_valence_band_eV": 2.97, "below_conduction_band_eV": 1.96}]}, "ground_state": {"method": "r²SCAN", "program": "our DFT code", "energy_above_hull_meV_per_atom": 92, "magnetic_order": "none"}, "notes_on_the_results": {"notes": ["VASP then ran HSE06 on three of the defect's structures and on the perfect cell, with the atoms held. Those are the states that were stable in r²SCAN or might become so, and the hybrid hasn't tested any other charge. The valence-band top is the perfect cell's highest level, moved by r²SCAN's step from its k-point to the true top, and the gap of 4.9 eV is HSE06's by our DFT code.", "As the Fermi level rises through the gap, the defect's charge goes from +1 to −1. (+1/−1) lies 2.97 eV above the valence-band top and 1.96 eV below the conduction-band bottom. It takes more than one electron at once (negative U), and there the charge 0 lies 0.90 eV higher.", "Counting from the valence-band top, the study from r²SCAN's energies, in the same gap, has (+1/−1) at 2.76 eV.", "At a charge of +1, it has 2 F at 1.10 to 1.22 Å, and 2 F atoms have moved 0.7 to 0.8 Å towards it. At a charge of −1, it has 2 Ag at 1.87 Å, and 2 Ag atoms have moved 0.8 Å towards it.", "HSE06 often makes so wide a gap too narrow, by a few tenths of an eV or, in the widest, by over 2 eV, so levels may lie further from one edge or both than is given, and one just inside the true gap may be missed."]}, "run_times": {"this_property": ["Our DFT code, r²SCAN single point (18 atoms, 75 k-points): 9 s on 4 vCPUs (Intel Xeon).", "Our DFT code, HSE06 single point with band energies (18 atoms, 18 k-points, bands at 1 k-point): 32 s on 16 vCPUs (AMD EPYC).", "Our DFT code, r²SCAN single point with band energies (18 atoms, 64 k-points, bands at 4 k-points): 12 s on 4 vCPUs (Intel Xeon).", "Our DFT code, r²SCAN DFPT Γ-point phonons, permittivity and Born charges with their ground state (18 atoms, 75 k-points, further k-points of its own for the field's response): 54 s on 16 vCPUs (AMD EPYC).", "pydefect, finite-size charge corrections, 14 runs: 2 to 3 s each on 4 vCPUs, summing to 37 s.", "Its runs, timed or not, include those on the perfect crystal, and the semilocal search for the defect's structures."]}}